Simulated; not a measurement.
{"molecule": "Fe(allyl)", "what": "How (allyl)iron ionises, takes up an electron and breaks into ions, in the gas", "formula": "C3H5Fe", "ligands": {"allyl": "allyl"}, "about": "Each species is calculated as one molecule in vacuum, in its lowest form found. Molecules are chosen to fill series, and some have never been made.", "series": ["The ions of M(allyl), in the gas", "The ions of FeX, in the gas", "Ions by the loss of allyl from M(allyl), in the gas", "Ions by the loss of X from FeX, in the gas"], "method": {"program": "PySCF 2.15.1, with density fitting. Our own code converges most of its orbitals, by direct minimisation, moves the atoms, and does some of its sums in a faster order.", "structures": "Relaxed in ωB97X-D3(BJ) and def2-TZVP (def2-SVP on C and H past 12 atoms), with core potentials beyond Kr, and with diffuse s and p functions for an anion. Differences of its forces gave the harmonic vibrations. Hirshfeld's charges and spins rest on spherical, spin-restricted Hartree–Fock atoms in their ground configurations, with fractional fillings.", "search": "A neutral's shapes, conformers and spins were searched with the learned potential OrbMol-v2, and then with DFT. Each ion was relaxed in its likely spins, first in def2-SVP, from the neutral's structure, from forms that the potential proposed and, with up to 8 atoms, from stretched and bent ones. It's the lowest form that any start reached, even if its bonds changed. Other isomers weren't searched for, and may lie lower.", "energies": "Differences of single points on those structures, with all electrons and scalar relativity (X2C), in x2c-TZVPPall with diffuse s, p and d functions (on H, x2c-TZVPall with a diffuse s). Each electronic state is the lowest found in ωB97X-D3(BJ), and the other methods start from it. Open shells are unrestricted, and so is a singlet where that was found to lower it. The main method is ωB97M-V, whose VV10 term is added after convergence, and B2GP-PLYP is a double hybrid. Each species has the spin that is lowest in ωB97M-V, unless all three other functionals put another lower. PBE0, and r²SCAN more so, tend to spread a hole or an extra electron too widely, which makes such ions too stable. An anion counts only if it holds its electron, in ωB97M-V and at its own structure, since the energy of one that doesn't depends on the basis.", "CCSD(T)": "On BHandHLYP's determinant of the same state, in x2c-QZVPPall with diffuse s to f functions (on H, x2c-TZVPPall with diffuse s and p). The empty orbitals are cut to the natural ones with fillings over about 10⁻⁴, and MP2 adds the rest. The valence is correlated, with the outer core of groups 1 to 12 and the filled d shell of groups 13 and 14. It isn't extrapolated to a complete basis.", "shared_terms": "Every method's value includes the same spin–orbit shift, from two-component X2C with Boettger's screening, in a split-valence basis, with 30% exact and 70% non-collinear Slater exchange, whose spin part is scaled where a transition metal's spin would otherwise change. In tests that scaling itself lowered a state by up to 0.14 eV (2% of an ionisation energy), and which states had it isn't recorded. The shift can also miss much of a degenerate level's lowering, which matters most in small radicals of heavy metals. Adiabatic values and thresholds are for 0 K, with the same unscaled zero-point energies. Vertical ones have none. An affinity is positive where the anion lies below the neutral.", "neutrals_whose_search_was_refined_in_PBE0-D3(BJ)_in_dft": ["Fe(allyl)", "allyl"]}, "checks_against_measurements": ["On 24 measured vertical ionisation energies of transition metals' compounds (d⁰ and d¹⁰ halides and oxides, metallocenes and two carbonyls), ωB97M-V is off by a mean of 0.22 eV (2.3%), which passes the limit of 5% that was set beforehand, as do its trends. It had no case like this one, so this counts as unchecked.", "On 23 measured adiabatic ionisation energies of transition metals' compounds (small oxides, carbonyls, Cp compounds and three monofluorides), ωB97M-V is off by a mean of 0.22 eV (2.9%), which passes the limit of 5% that was set beforehand, as do its trends. It had no case like this one, so this counts as unchecked.", "On 36 measured adiabatic electron affinities of transition metals' compounds (mostly oxides and carbonyls, with only two halides), ωB97M-V is off by a mean of 0.20 eV (9.8%), which passes the limit of 12% that was set beforehand, as do its trends. It had no case like this one, so this counts as unchecked.", "On 14 measured vertical detachment energies (two thirds of them of metal halides' closed-shell anions), ωB97M-V is off by a mean of 0.13 eV (2.7%), but that is too few to judge. It gave no value for 1 more. Its mean signed error is -2.0%, and its largest is 0.22 eV. Its differences between related molecules are 17% off, and 5 of the 5 that are clearly not zero have the right sign. The other methods' mean errors are PBE0-D3(BJ) 11.1% on 14, r²SCAN-D4 15.0% on 14, B2GP-PLYP-D3(BJ) 5.4% on 14, CCSD(T) 1.2% on 14.", "On 16 measured thresholds of dissociative ionisation (of halomethanes, three hydrides and three carbonyls), ωB97M-V is off by a mean of 0.25 eV (2.1%), which passes the limit of 3% that was set beforehand, as do its trends. It had no case like this one, so this counts as unchecked.", "Vertical affinities and the other thresholds have no check of their own."], "check_of_the_search": "120 of these molecules, of up to 25 atoms, were drawn at random and calculated again from other starts, with twice the search. Of 63 main-group ones, 59 kept their ionisation energies and adiabatic affinity within 0.05 eV (about 0.5% of an ionisation energy), and in 1 a value changed by over 0.2 eV or only one search found the ion. Of 57 with a transition metal, 54 kept their ionisation energies and adiabatic affinity within 0.05 eV (about 0.5% of an ionisation energy), and in none a value changed by over 0.2 eV or only one search found the ion.", "check_in_a_second_code": "Psi4 1.11 repeated ωB97M-V's single points for 56 small molecules drawn at random, from its own first guess and with no search for the electronic state. Of 99 adiabatic ionisation energies and affinities, 88 agree within 0.02 eV (about 0.2% of an ionisation energy, or 1% of an affinity), and 9 differ by over 0.1 eV. In 8 of those Psi4's total energies are the higher, as they would be if it stopped in a higher state. The median difference is 0.3 meV. ", "doubts": ["Some of these results are doubtful; see the notes after them."], "ionisation": {"vertical_ionisation_energy": {"eV": {"ωB97M-V": 6.52, "PBE0-D3(BJ)": 6.71, "r²SCAN-D4": 6.83, "B2GP-PLYP-D3(BJ)": 6.68, "CCSD(T)": 6.86}, "agreement": "They agree on its sign, and span 0.34 eV (5% of ωB97M-V's).", "of_which_eV": {"spin–orbit": 0.0}}, "adiabatic_ionisation_energy": {"eV": {"ωB97M-V": 6.37, "PBE0-D3(BJ)": 6.63, "r²SCAN-D4": 6.55, "B2GP-PLYP-D3(BJ)": 6.49, "CCSD(T)": 6.62}, "agreement": "They agree on its sign, and span 0.26 eV (4% of ωB97M-V's).", "of_which_eV": {"zero-point": 0.03, "spin–orbit": 0.0}}, "the_ion's_relaxation_from_the_neutral's_structure_in_ωB97M-V_eV": -0.19, "the_orbital_that_is_emptied_in_ωB97M-V": {"percent_on": {"Fe 4s": 81, "C 2p": 8, "beyond the free atoms' filled and partly filled shells": 8}, "rms_radius_Å": 1.9, "without_that_electron_it_is_a": "quintet"}}, "attachment": {"vertical_electron_affinity": {"eV": {"ωB97M-V": 0.84, "PBE0-D3(BJ)": 0.65, "r²SCAN-D4": 0.82, "B2GP-PLYP-D3(BJ)": 0.64, "CCSD(T)": 0.82}, "agreement": "They agree on its sign, and span 0.20 eV (24% of ωB97M-V's).", "of_which_eV": {"spin–orbit": 0.0}}, "adiabatic_electron_affinity": {"eV": {"ωB97M-V": 0.91, "PBE0-D3(BJ)": 0.77, "r²SCAN-D4": 0.99, "B2GP-PLYP-D3(BJ)": 0.54, "CCSD(T)": 0.89}, "agreement": "They agree on its sign, and span 0.45 eV (49% of ωB97M-V's).", "of_which_eV": {"zero-point": 0.04, "spin–orbit": 0.0}}, "anion's_vertical_detachment_energy": {"eV": {"ωB97M-V": 1.08, "PBE0-D3(BJ)": 0.91, "r²SCAN-D4": 1.1, "B2GP-PLYP-D3(BJ)": 0.69, "CCSD(T)": 0.99}, "agreement": "They agree on its sign, and span 0.41 eV (38% of ωB97M-V's).", "of_which_eV": {"spin–orbit": 0.0}}, "the_ion's_relaxation_from_the_neutral's_structure_in_ωB97M-V_eV": -0.04, "the_extra_electron's_orbital_in_the_relaxed_anion_in_ωB97M-V": {"percent_on": {"Fe 3d": 74, "Fe 4s": 22}, "rms_radius_Å": 1.3, "without_that_electron_it_is_a": "sextet"}}, "breaking": {"a_threshold_is": "The least energy that an electron has to bring, for two parts at rest in their lowest forms. An ion can appear later than that, since no barrier or rate of breaking is calculated, and attachment happens only at the molecule's resonances, which aren't calculated either. A negative threshold means that the step gives out energy. To break a bond into neutrals or an ion pair, an electron usually has to excite the molecule first, which can take several eV more than the energy given. Only the breaks that are listed were calculated, and another, such as one within a ligand or the loss of H2 or HX, may need less.", "breaks": [{"parts": [{"species": "Fe", "name": "iron atom", "spins": {"Fe": "quintet", "Fe⁺": "sextet", "Fe⁻": "quartet"}, "in_ωB97M-V_eV": {"adiabatic ionisation energy": 8.07, "adiabatic electron affinity": 0.11}}, {"species": "allyl", "name": "allyl radical", "spins": {"allyl": "doublet", "allyl⁺": "singlet", "allyl⁻": "singlet"}, "in_ωB97M-V_eV": {"adiabatic ionisation energy": 8.01, "adiabatic electron affinity": 0.49}}], "thresholds": [{"bond dissociation energy at 0 K": "Fe(allyl) → Fe + allyl", "eV": {"ωB97M-V": 1.09, "PBE0-D3(BJ)": 1.44, "r²SCAN-D4": 1.7, "B2GP-PLYP-D3(BJ)": 1.12, "CCSD(T)": 1.33}, "agreement": "They agree on its sign, and span 0.61 eV (56% of ωB97M-V's).", "of_which_eV": {"zero-point": -0.06, "spin–orbit": 0.0}}, {"dissociative ionisation": "e⁻ + Fe(allyl) → Fe⁺ + allyl + 2 e⁻", "eV": {"ωB97M-V": 9.16, "PBE0-D3(BJ)": 9.1, "r²SCAN-D4": 9.44, "B2GP-PLYP-D3(BJ)": 8.91, "CCSD(T)": 9.2}, "agreement": "They agree on its sign, and span 0.53 eV (6% of ωB97M-V's).", "of_which_eV": {"zero-point": -0.06, "spin–orbit": 0.0}, "dissociation_energy_of_Fe(allyl)⁺_into_these_in_ωB97M-V_eV": 2.79}, {"dissociative ionisation": "e⁻ + Fe(allyl) → Fe + allyl⁺ + 2 e⁻", "eV": {"ωB97M-V": 9.1, "PBE0-D3(BJ)": 9.63, "r²SCAN-D4": 10.0, "B2GP-PLYP-D3(BJ)": 9.09, "CCSD(T)": 9.42}, "agreement": "They agree on its sign, and span 0.91 eV (10% of ωB97M-V's).", "of_which_eV": {"zero-point": 0.0, "spin–orbit": 0.0}, "dissociation_energy_of_Fe(allyl)⁺_into_these_in_ωB97M-V_eV": 2.73}, {"dissociative attachment": "e⁻ + Fe(allyl) → Fe⁻ + allyl", "eV": {"ωB97M-V": 0.98, "PBE0-D3(BJ)": 1.21, "r²SCAN-D4": 1.23, "B2GP-PLYP-D3(BJ)": 1.05, "CCSD(T)": 1.4}, "agreement": "They agree on its sign, and span 0.42 eV (43% of ωB97M-V's).", "of_which_eV": {"zero-point": -0.06, "spin–orbit": 0.0}, "dissociation_energy_of_Fe(allyl)⁻_into_these_in_ωB97M-V_eV": 1.89}, {"dissociative attachment": "e⁻ + Fe(allyl) → Fe + allyl⁻", "eV": {"ωB97M-V": 0.6, "PBE0-D3(BJ)": 1.04, "r²SCAN-D4": 1.36, "B2GP-PLYP-D3(BJ)": 0.65, "CCSD(T)": 0.85}, "agreement": "They agree on its sign, and span 0.76 eV (127% of ωB97M-V's).", "of_which_eV": {"zero-point": -0.14, "spin–orbit": 0.0}, "dissociation_energy_of_Fe(allyl)⁻_into_these_in_ωB97M-V_eV": 1.51}, {"ion pair": "e⁻ + Fe(allyl) → Fe⁺ + allyl⁻ + e⁻", "eV": {"ωB97M-V": 8.67, "PBE0-D3(BJ)": 8.7, "r²SCAN-D4": 9.1, "B2GP-PLYP-D3(BJ)": 8.45, "CCSD(T)": 8.73}, "agreement": "They agree on its sign, and span 0.65 eV (7% of ωB97M-V's).", "of_which_eV": {"zero-point": -0.14, "spin–orbit": 0.0}}]}], "notes": ["In ωB97M-V the lowest dissociative ionisation here is e⁻ + Fe(allyl) → Fe + allyl⁺ + 2 e⁻, at 9.10 eV. Another is lower in PBE0-D3(BJ), r²SCAN-D4, B2GP-PLYP-D3(BJ) and CCSD(T).", "In ωB97M-V the lowest dissociative attachment here is e⁻ + Fe(allyl) → Fe + allyl⁻, at 0.60 eV. Another is lower in r²SCAN-D4."]}, "structures": [{"species": "Fe(allyl)", "spin": "sextet", "⟨S²⟩_in_ωB97M-V": 8.76, "spins_relaxed": ["quartet", "sextet"], "electronic_energies_of_other_low_spins_over_this_one_eV": {"quartet": {"ωB97M-V": -0.06, "PBE0-D3(BJ)": 0.22, "r²SCAN-D4": 0.13, "B2GP-PLYP-D3(BJ)": 0.61}}, "in_ωB97X-D3(BJ)": {"parts": [{"part": "Fe", "count": 1, "Hirshfeld_charge_e": 0.16, "Hirshfeld_spin": 4.6}, {"part": "allyl", "count": 1, "distances_Å": {"Fe–C": [2.209, 2.209, 2.22]}, "Hirshfeld_charge_e": -0.16, "Hirshfeld_spin": 0.4}], "zero_point_energy_eV": 1.871, "atoms_Å": "Fe 0.000 0.000 0.000; C 0.865 1.999 -0.369; C 0.821 1.313 -1.591; C -0.352 0.708 -2.062; H -0.025 2.534 -0.032; H 1.807 2.355 0.026; H 1.766 1.001 -2.031; H -0.330 0.087 -2.949; H -1.314 1.167 -1.826"}}, {"species": "Fe(allyl)⁺", "spin": "triplet", "⟨S²⟩_in_ωB97M-V": 2.32, "spins_relaxed": ["singlet", "triplet", "quintet", "septet"], "electronic_energies_of_other_low_spins_over_this_one_eV": {"quintet": {"ωB97M-V": 0.12, "PBE0-D3(BJ)": 0.02, "r²SCAN-D4": 0.21, "B2GP-PLYP-D3(BJ)": 0.15}}, "starts_relaxed": {"by the learned potential": 36, "by DFT": 6}, "in_ωB97X-D3(BJ)": {"parts": [{"part": "Fe", "count": 1, "Hirshfeld_charge_e": 0.66, "Hirshfeld_spin": 2.44}, {"part": "allyl", "count": 1, "distances_Å": {"Fe–C": [2.038, 2.062, 2.062]}, "Hirshfeld_charge_e": 0.34, "Hirshfeld_spin": -0.44}], "zero_point_energy_eV": 1.903, "atoms_Å": "Fe 0.000 0.000 0.000; C 0.315 2.010 -0.334; C 1.517 1.285 -0.448; C 1.548 0.203 -1.348; H 0.179 2.725 0.470; H -0.320 2.143 -1.211; H 2.298 1.398 0.301; H 0.969 0.252 -2.272; H 2.376 -0.497 -1.337"}}, {"species": "Fe(allyl)⁻", "spin": "quintet", "⟨S²⟩_in_ωB97M-V": 6.06, "spins_relaxed": ["singlet", "triplet", "quintet", "septet"], "electronic_energies_of_other_low_spins_over_this_one_eV": {"triplet": {"ωB97M-V": 0.3, "PBE0-D3(BJ)": 0.41, "r²SCAN-D4": 0.49, "B2GP-PLYP-D3(BJ)": -0.01, "note": "This is a mixture of spins (⟨S²⟩ is 3.00 in ωB97M-V), so the pure triplet's gap may differ much."}}, "starts_relaxed": {"by the learned potential": 36, "by DFT": 6}, "in_ωB97X-D3(BJ)": {"parts": [{"part": "Fe", "count": 1, "Hirshfeld_charge_e": -0.38, "Hirshfeld_spin": 3.89}, {"part": "allyl", "count": 1, "distances_Å": {"Fe–C": [2.037, 2.208, 2.208]}, "Hirshfeld_charge_e": -0.62, "Hirshfeld_spin": 0.11}], "zero_point_energy_eV": 1.835, "atoms_Å": "Fe 0.000 0.000 0.000; C 1.620 1.480 0.249; C 1.277 0.735 1.407; C 0.034 0.712 2.090; H 2.615 1.355 -0.166; H 1.152 2.441 0.050; H 1.973 -0.064 1.673; H -0.068 0.056 2.949; H -0.611 1.588 2.096"}}], "notes_on_the_results": {"doubts": ["ωB97M-V is 0.43 eV from CCSD(T) for e⁻ + Fe(allyl) → Fe⁻ + allyl, so the main value is unsure.", "The methods disagree on the spin of Fe(allyl): the quartet is lower in ωB97M-V, by up to 0.06 eV. The relaxed Fe(allyl) is taken as the sextet in every method.", "The quintet of Fe(allyl)⁺ lies too close to its triplet to be sure of its spin.", "In ωB97M-V, Fe(allyl)⁺ is a mixture of spins (⟨S²⟩ is 2.32, against 2.00 for a pure triplet), and no energy is corrected for that.", "In B2GP-PLYP-D3(BJ), Fe(allyl)⁻ slid away from the electronic state that it started in.", "The methods disagree on the spin of Fe⁺: the quartet is lower in ωB97M-V, by up to 0.13 eV. The relaxed Fe⁺ is taken as the sextet in every method.", "In B2GP-PLYP-D3(BJ) the vertical affinity is above the adiabatic one, by up to 0.13 eV in electronic energy, which a method's own lowest structures and states couldn't give. These are single points on ωB97X-D3(BJ)'s, so at least one of the two values is poor there."]}, "run_times": ["ωB97X-D3(BJ) relaxations of a neutral species, with its vibrations, and its single points in four functionals and with spin–orbit coupling, and its ions at that structure, its Hartree–Fock orbitals and its dipole in small fields, in PySCF, 3 runs (1 to 9 atoms): 86 to 1,462 s each on 4 vCPUs (AMD EPYC).", "CCSD(T) in a quadruple-zeta basis, in PySCF, 6 runs (9 atoms): 380 to 1,052 s each on 16 vCPUs (AMD EPYC).", "search over the ions' shapes, conformers and spins, with the learned potential OrbMol-v2, 2 runs (8 to 9 atoms): 31 to 38 s each on 4 vCPUs (AMD EPYC).", "ωB97X-D3(BJ) relaxations of a cation, with its vibrations, and its single points in four functionals and with spin–orbit coupling, in PySCF, 3 runs (1 to 9 atoms): 60 to 791 s each on 4 vCPUs (AMD EPYC).", "ωB97X-D3(BJ) relaxations of an anion, with its vibrations, and its single points in four functionals and with spin–orbit coupling, in PySCF, 3 runs (1 to 9 atoms): 66 to 1,378 s each on 4 vCPUs (AMD EPYC).", "CCSD(T) in a quadruple-zeta basis, in PySCF, 6 runs (1 to 8 atoms): 18 to 119 s each on 4 vCPUs (AMD EPYC)."]}